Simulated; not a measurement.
{"formula": "BaAg2Al3", "space_group": "C2/m", "property": "orbital make-up of the electronic states", "method": {"name": "r²SCAN, with Löwdin's projections of the states", "program": "our DFT code", "known_error": "In our tests on 61 crystals, our DFT code and VASP agreed within 0.05 eV on a centre and 1 point on a share nine times in ten, but another choice of orbitals often changes a share by 10 to 60% of itself, and typically moves a centre by 0.1 eV, or by 0.3 for an early metal's d and 0.7 for a metal's p."}, "notes": ["Our DFT code projects the states on free atoms' orbitals, made orthogonal by Löwdin's method, and our own script averages over energy, so counts and shares are approximate.", "A shell's centre is the mean energy of the middle 80% of its filled states, over all its element's atoms, and its marks are the means around their 10% and 90% points. Its count includes its share of the bonds, so a formally empty shell has one too.", "Energies are from the Fermi level, and states are counted down to −12 eV, or −17 for Ba 5p and Al 3p. A shell may have gaps between its marks, so its centre is a mean and needn't be a level. Weight in a distant band can pull a mark far out, and the centre too.", "Densities of states are of both spins, and are converged to about 5%, except beside narrow peaks and in dips. Those at the Fermi level are averaged over about 0.1 eV, so beside a steep edge they take in its tail.", "The rest of the states lies in shells that aren't named, such as most elements' outer s, or in no orbital, as between the atoms. Most metals' empty p shells aren't projected on, so their neighbours' counts and shares take in part of that weight.", "The empty d shell of Ba is projected on for the shares, and not for the counts.", "The d shell of Ba is wide enough to take in part of the neighbours' states, so its weight at the Fermi level can be too high.", "These states are calculated without spin–orbit coupling, which would split Ba 5p."], "caution": "The crystal's structure or ground state is in some doubt; see the notes after the results.", "values": {"filled_shells": {"Ba 5p": {"electrons_per_atom": 6.0, "centre_eV": -13.81, "lower_mark_eV": -14.0, "upper_mark_eV": -13.6}, "Ag 4d": {"electrons_per_atom": 9.8, "centre_eV": -5.66, "lower_mark_eV": -6.4, "upper_mark_eV": -4.6}, "Al 3p": {"electrons_per_atom": 2.4, "centre_eV": -3.31, "lower_mark_eV": -7.6, "upper_mark_eV": -0.5}}, "states_at_the_fermi_level_per_eV_per_atom": 0.34, "mean_states_per_eV_per_atom_in_ranges_from_the_fermi_level": {"−1.5 to 0 eV": 0.41, "−0.3 to 0 eV": 0.36, "0 to 0.3 eV": 0.39, "0 to 1.5 eV": 0.39}, "shares_at_the_fermi_level_percent": {"Al 3p": 40, "Ba 5d": 30, "Ag 4d": 4, "the rest": 25}, "states_at_the_fermi_level_per_eV_per_atom_of_its_element": {"Ba 5d": 0.63, "Ag 4d": 0.044, "Al 3p": 0.28}}, "structure": {"cell": {"a": 16.687, "b": 4.34, "c": 8.281, "beta": 113.93}, "sites": [["Ba", "4i", 0.1523, 0, 0.0695], ["Ag", "4i", 0.1813, 0, 0.637], ["Ag", "4i", 0.4799, 0, 0.8154], ["Al", "4i", 0.0287, 0, 0.3644], ["Al", "4i", 0.3174, 0, 0.5601], ["Al", "4i", 0.4113, 0, 0.348]], "relaxed_in": "r²SCAN", "starting_structure": "a calculated one from the Alexandria database"}, "ground_state": {"method": "r²SCAN", "program": "our DFT code", "energy_above_hull_meV_per_atom": 102, "magnetic_order": "none"}, "notes_on_the_results": {"notes": ["Within 1.5 eV of the Fermi level the density of states, per eV and atom and averaged over about 0.1 eV, is highest (0.51) at −0.65 eV. Within 1.5 eV of the Fermi level it is lowest (0.30) at +1.25 eV.", "The remaining notes are on the crystal's structure and ground state.", "Another structure of this formula, one from Alexandria in space group P6/mmm, lies 71 meV per atom below the crystal."]}, "run_times": {"this_property": ["Our DFT code, r²SCAN single point with density of states, 2 runs (12 atoms, 405 k-points, 2,304-point k-mesh for the density of states): 98 s to 2.0 min each on 16 vCPUs (Intel Xeon).", "Of these, the runs added for the analysis of the shells (methods run: r²SCAN) used 32 vCPU-minutes.", "Of these, the runs added for the analysis of the Fermi level (methods run: r²SCAN) used 26 vCPU-minutes.", "A calculation may also rest on runs that weren't added for it."]}}